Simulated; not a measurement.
{"formula": "SnBi3Sb4", "space_group": "Amm2", "property": "optical response and colour of a metal", "method": {"name": "r²SCAN+rVV10", "program": "dft", "known_error": "In our tests on 21 metals, its reflectance near 633 nm missed the measured one by 4 percentage points in the median, but by 19 to 28 in copper, TiN and AuAl₂, and in an earlier test by 38 in VN."}, "notes": ["The spectrum is that of independent particles, without local fields or spin–orbit coupling. The free electrons' damping isn't calculated, but taken as 0.1 eV. The transitions between bands are smeared by 0.1 eV, and their lifetimes, which would smooth peaks and dips, are left out.", "A reflectance is a flat surface's at normal incidence, and the colour is that of its mirror reflection in daylight. They and ε are means over polarisations. The film is free-standing and has that mean ε, and the sunlight is AM1.5G. The sphere is far smaller than the wavelength, and a value for a range is a mean over photon energy.", "The lowest plasmon is taken as the first energy at which ε₁ rises through zero with an ε₂ under 2, or under 5 if that zero is sharp. The strongest peak of energy loss can lie far higher."], "values": {"unscreened_plasma_energy_of_free_electrons_eV": 4.92, "least_unscreened_plasma_energy_over_polarisations_eV": 2.34, "polarisation_of_plasmon_and_onset": "along b", "lowest_plasmon_eV": 5.07, "interband_onset_eV": null, "reflectance_percent": {"450 nm": 81, "550 nm": 80, "633 nm": 78, "650 nm": 78}, "permittivity_at_633_nm": {"ε1": -23, "ε2": 42}, "interband_ε2": {"0.5 eV": 83, "0.75 eV": 33, "1 eV": 49, "1.25 eV": 56, "1.5 eV": 54, "2 eV": 40, "3 eV": 9.0, "5 eV": 3.3}, "plasmonic_quality_−ε1/ε2_at_633_nm": 0.54, "colour_CIELAB": {"L*": 91, "a*": -1, "b*": -1, "C*": 1}, "sunlight_absorbed_by_an_opaque_piece_percent": 24, "daylight_through_a_10_nm_film_percent": 10, "width_of_hyperbolic_range_eV": 0.19, "absorption_of_a_small_sphere_in_water_um2_per_um3": {"400 to 700 nm": 6.4, "700 to 1350 nm": 1.7}, "mean_interband_ε2_from_800_to_2500_nm": 49}, "structure": {"cell": {"a": 4.374, "b": 12.459, "c": 9.392}, "sites": [["Sn", "2a", 0, 0, 0], ["Bi", "2a", 0, 0, 0.4988], ["Bi", "4e", 0.5, 0.2496, 0.2486], ["Sb", "2b", 0.5, 0, 0.2043], ["Sb", "2b", 0.5, 0, 0.7166], ["Sb", "4d", 0, 0.245, 0.9625]], "relaxed_in": "r²SCAN+rVV10", "starting_structure": "a calculated one from the Alexandria database"}, "ground_state": {"method": "r²SCAN+rVV10", "program": "dft", "energy_above_hull_meV_per_atom": 24, "magnetic_order": "none"}, "notes_on_the_results": {"notes": ["The free electrons' plasma energy is 4.92 eV (3.2 along a, 7.5 along b and 2.3 along c). The plasmon is given for light polarised along b, where the crystal conducts best. With the transitions between bands, the lowest plasmon lies at 5.07 eV, where that polarisation's ε₁ rises through zero and ε₂, with the free electrons' part, is 3.4. With such a loss a zero counts only if its width is under a fifth of its energy, and this one's width is 0.91 eV. By axis, the lowest plasmons are: none under 8 eV (a zero at 0.25 eV is too damped) along a, 5.07 eV along b and none under 8 eV (a zero at 0.22 eV is too damped) along c.", "Up to 8 eV, the mean ε₂ of the transitions between bands has local peaks of 57 at 1.4 eV, 5.8 at 5.6 eV and 3.8 at 7.1 eV. For light polarised along b, the ε₂ of the transitions between bands is already over 1 at 0.3 eV, the lowest energy that is looked at, so no onset is given. A clear window, in which it stays under 1 just above the plasmon, is looked for only where the plasmon lies under 5 eV.", "At 633 nm, by axis, ε is −24 + 48i along a, −35 + 17i along b and −9.5 + 62i along c. Depending on the polarisation, it reflects 75% along a, 87% along b and 72% along c, a contrast of 15 points.", "Between 0.5 and 5 eV, a small sphere of it in water absorbs with its most prominent peak at 4.44 eV, where its cross-section for each volume is 164 μm² per μm³ and ε is −3.1 + 1.9i for the polarisation that absorbs most. The sphere's plasmon needs ε₁ near −3.5 and a small ε₂.", "From 0.63 eV to 0.82 eV the crystal is hyperbolic: ε₁ is negative for one polarisation and positive for another, and in both larger in size than ε₂. The loss matters least at 0.72 eV, where ε is 16 + 30i along a, −111 + 67i along b and 30 + 18i along c. Its lower end is set by the positive ε₁, and just beyond it ε is 20 + 22i along c. Its upper end is set by the negative ε₁, and just beyond it ε is −70 + 71i along b."]}, "run_times": {"this_property": ["r²SCAN+rVV10 single point with independent-particle optics (8 atoms, 240 k-points, 120-point k-mesh for the optics, 129 bands, k·p interpolation between the k-points): 1.9 min on 4 vCPUs (AMD EPYC)."]}}